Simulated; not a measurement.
{"property": "core-level binding energies and their shifts (XPS)", "surface": "Si(100)-(2×1), with one H on each dimer atom", "species": "Co(CO)3(NO) (tricarbonyl(nitrosyl)cobalt), after a reaction on the surface. 1 of its O is bonded to 1 Si of the surface; its N is bonded to 1 Si of the surface. It has gone into one of the slab's bonds. Within the slab 1 Si–Si bond opened.", "structure_from": "r²SCAN+rVV10 in our DFT code relaxed it, after a search with a learned potential. That search was for the whole adsorbate and met this product on the way, so other products may lie lower, and the barrier to it wasn't calculated. In that functional it lies at -0.54 eV from the clean slab and the free adsorbate.", "series": ["Core levels of the products of the adsorption of compounds of Co on Si(100)-(2×1), with one H on each dimer atom, changing the ligands", "Core levels of the products of the adsorption of Co(CO)3(NO) on the metals, nitrides and oxides that meet in selective deposition, changing the surface", "Core levels of the products of the adsorption of Co(CO)3(NO) on Si(100), changing how the surface is ended"], "slab": "The slab was cut from the bulk crystal, with 7 atomic layers and an H-capped back. The lowest 2 layers and their H are held. Here its cell has 56 Si, 24 H, Co, 3 C, 4 O and N in all, on 1.18 nm², which makes 0.85 of the added species per nm². This is the flat monohydride, whereas a wafer that was last cleaned in HF is rougher and richer in H.", "definition": "A binding energy is the energy that takes one electron out of that atom's core shell, with the other electrons relaxed and the nuclei held, as in the main line of an X-ray photoelectron spectrum (XPS). It counts from the clean face's vacuum level, with the substrate's own lines held where they are on the clean face, as spectra are aligned in practice. A measured spectrum counts from the sample's Fermi level, and so lies several eV lower, so it's the distances between the lines here, the substrate's included, that compare with one. A shift is this line less the other, so that a positive one is a higher binding energy. Its initial-state part is the change in the depth of the shell's Kohn–Sham level without a hole, and its final-state part is the rest, which is negative where the hole is better screened. Satellites, multiplets and vibrations are left out.", "method": "Plane-wave PAW DFT in VASP 6.6.1, in r²SCAN, HSE06 and PBEsol, all on that one structure, with a cutoff of 450 eV, real-space projectors, Gaussian smearing of 0.05 eV, a shifted 2×2 mesh, and the Coulomb kernel cut off across the vacuum. The PAW files are Si_GW, H, Co, C, O and N_GW. Each energy is the difference of two self-consistent total energies, with and without the hole (ΔSCF). The hole is spherical and has no spin, and the rest of the core is frozen. The runs have no spin. The electron leaves the slab. Our own classical correction turns the thin slab, with a hole in every cell, into a thick solid with one hole. It treats the hole as a charge in a layered dielectric (after Komsa and Pasquarello, Phys. Rev. Lett. 110, 095505, 2013), whose permittivity is the slab's own answer to a field in r²SCAN. With a hole the bands' fillings are held, with few or no empty bands, so VASP's warnings of too few bands and of their order are expected. The energy is minimised until a step gains under 3 meV, or for at most 16 steps (twice, if those still gain over 30), in PBEsol from the ground state's orbitals, and then in each other functional from the last one's. That aims at the state which grows out of the ground state, though where the hole pulls an empty level down, electrons can drift into it. HSE06 took one point of that mesh, plus r²SCAN's change from there to the whole mesh. Charges are Bader's, from critic2, and count the hole's own. They're only a rough guide to a shift, since a hole makes its atom's basin swell, and the border between two atoms of one element moves easily. So a species' gain of Bader electrons overstates what the hole draws from the slab, most of all where its atom is bonded to the surface. A bond here is a distance within about 0.4 Å of the sum of two covalent radii.", "scale": "The calculation gives only differences, so each functional is made to match one measured line of each element, which no shift depends on: Co 2p3/2 at 778.06 eV from the Fermi level in CoTe₂ (as given by Shelke et al., 2025), with HSE06 made to match r²SCAN on CoCp(CO)2 gas instead; O 1s at 539.9 eV in H2O gas (as given by Ozaki et al., 2016); N 1s at 405.52 eV in NH3 gas (as given by Jana and Herbert, 2023); C 1s at 290.84 eV in CH4 gas (as given by Wang and Chong, 2025); Si 2p3/2 at 107.1 eV in SiH4 gas (our estimate from the 107.3 eV that Ozaki et al., 2016 give for Si 2p, which we take for the doublet's centre). ", "known_errors": "Our lab check was on bare and ended faces of Si, Ge, diamond and SiC, small organic molecules on Si and Ge, and bare III–V faces. r²SCAN missed 31 measured shifts between two lines of one element in one sample by 0.12 eV on average, or 25% of their mean size (HSE06 by 0.12 eV and PBEsol by 0.14 eV), and by 0.6 at most, and had the right sign in 24 of the 25 of 0.2 eV or more. It missed 6 distances between lines of unlike elements by 0.17 eV on average, or 0.06% (HSE06 by 0.16 eV and PBEsol by 0.24 eV), and by 0.3 at most. In a change of those from one species or surface to another it missed by 0.23 eV, or 25% of the changes' mean size. That met our own marks. It had no case like this one, with such a species on this sort of substrate, so these values' errors may be larger. A transition metal's own line in a compound is less sure: r²SCAN missed 6 measured shifts of Ti, Cr, Fe and Co between gases by 0.45 eV on average, or 18% (HSE06 by 0.30 eV). The scale of Co is set in a metallic crystal, and carries over to other materials less well. On such scales r²SCAN's binding energies of gases were off from measurements by -0.1 to +0.1 eV for Sn, -1.2 to -0.3 eV for Ti, -1.1 to -0.3 eV for Cr, +0.3 to +0.4 eV for Fe and +0.2 to +0.9 eV for Co (at most 0.3%), and no other element was tested. A distance between such a line and another element's has that error too, and shifts between like compounds should be surer. On the molecules by which we chose the PAW files, r²SCAN's shifts differed on average from those of all-electron PySCF, whose whole core relaxes, by 0.04 eV for Co (5%; 2 molecules; 0.17 eV in the final-state part alone), 0.03 eV for O (2%; 8 molecules; 0.05 eV in the final-state part alone), 0.04 eV for N (1%; 8 molecules; 0.02 eV in the final-state part alone), 0.05 eV for C (1%; 10 molecules; 0.03 eV in the final-state part alone) and 0.18 eV for Si (7%; 6 molecules; 0.11 eV in the final-state part alone). In tests on a few insulators and semiconductors, a line moved by 0.03 eV on average and 0.16 at most with the holes twice as far apart, at the same coverage (21 holes, in PBEsol); by 0.03 eV on average and 0.10 at most with a thicker slab (9 holes, in PBEsol); by 0.01 eV on average and 0.08 at most with a finer k-mesh (15 holes, in PBEsol); by 0.03 eV on average and 0.13 at most with a cutoff of 600 eV and exact projectors (9 holes, in r²SCAN). No shift of a surface species from a free molecule was checked against measurements, and such a one also has the error of the face's vacuum level. The lines are for this coverage, and include the field of the species in the other cells. In three PBEsol tests outside metals, a quarter of the coverage moved a line by 0.14 to 0.37 eV, or 14 to 27% of the species' change to the vacuum level. A line also depends on its structure: bonds 0.02 Å shorter moved one molecule's Hf 4f by 0.22 eV.", "substrate": {"about": "Its own lines are of a hole on one atom near the clean slab's middle, which is only 4 Å under its outermost atoms, moved by their initial-state shifts to the mean of that element's atoms there.", "binding_energy_eV": {"Si 2p3/2": {"r²SCAN": 103.85, "HSE06": 103.91, "PBEsol": 103.99}}, "standard_deviation_of_those_atoms'_levels_in_r²SCAN_eV": {"Si": 0.17}, "electronic_permittivity_in_the_slab's_middle_in_r²SCAN": 11.4, "change_of_the_vacuum_level_from_the_clean_face's_in_r²SCAN_eV": 0.32}, "lines": [{"line": "Co 2p3/2", "atom": "Co1", "which_is": "Co in C3CoNO4, bonded to 3 C and N", "atoms_like_it_with_itself": 1, "bond_lengths_ang": {"C": [1.76, 1.76, 1.77], "N": [1.78]}, "height_over_the_clean_face's_outermost_heavy_atom_ang": 2.8, "doubt": "Its energy was slow to settle, probably as electrons drifted into a level that the hole pulls down. So every functional's value may include some or all of that transfer, and a measured line may be split, or lie higher. ", "binding_energy_eV": {"r²SCAN": 785.3, "HSE06": 785.52, "PBEsol": 785.13}, "shifts": [{"from": "free Co(CO)3(NO)'s Co bonded to N and 3 C", "eV": {"r²SCAN": -2.46, "HSE06": -2.04, "PBEsol": -2.56}, "initial-state_part_in_r²SCAN_eV": -0.5, "final-state_part_in_r²SCAN_eV": -1.96}], "in_r²SCAN": {"bader_charge_without_and_with_the_hole_e": [0.68, 0.53], "species'_gain_of_bader_electrons_with_the_hole": 0.44, "correction_for_the_hole's_images_already_included_eV": 2.81}}, {"line": "O 1s", "atom": "O2", "which_is": "O in C3CoNO4, bonded to N, and to Si of the surface", "atoms_like_it_with_itself": 1, "bond_lengths_ang": {"N": [1.44], "surface Si": [1.69]}, "height_over_the_clean_face's_outermost_heavy_atom_ang": 0.8, "doubt": "Its energy was slow to settle, probably as electrons drifted into a level that the hole pulls down. So every functional's value may include some or all of that transfer, and a measured line may be split, or lie higher. ", "binding_energy_eV": {"r²SCAN": 536.49, "HSE06": 536.41, "PBEsol": 536.59}, "shifts": [{"from": "free Co(CO)3(NO)'s O bonded to N", "eV": {"r²SCAN": -3.76, "HSE06": -3.55, "PBEsol": -3.81}, "initial-state_part_in_r²SCAN_eV": -2.22, "final-state_part_in_r²SCAN_eV": -1.54}], "in_r²SCAN": {"bader_charge_without_and_with_the_hole_e": [-1.03, -0.64], "species'_gain_of_bader_electrons_with_the_hole": 0.27, "correction_for_the_hole's_images_already_included_eV": 2.7}}, {"line": "N 1s", "atom": "N3", "which_is": "N in C3CoNO4, bonded to O and Co, and to Si of the surface", "atoms_like_it_with_itself": 1, "bond_lengths_ang": {"O": [1.44], "Co": [1.78], "surface Si": [1.78]}, "height_over_the_clean_face's_outermost_heavy_atom_ang": 1.2, "doubt": "Its energy was slow to settle, probably as electrons drifted into a level that the hole pulls down. So every functional's value may include some or all of that transfer, and a measured line may be split, or lie higher. ", "binding_energy_eV": {"r²SCAN": 403.32, "HSE06": 403.23, "PBEsol": 403.51}, "shifts": [{"from": "free Co(CO)3(NO)'s N bonded to O and Co", "eV": {"r²SCAN": -5.19, "HSE06": -5.45, "PBEsol": -5.06}, "initial-state_part_in_r²SCAN_eV": -3.03, "final-state_part_in_r²SCAN_eV": -2.16}], "in_r²SCAN": {"bader_charge_without_and_with_the_hole_e": [-0.87, -0.83], "species'_gain_of_bader_electrons_with_the_hole": 0.34, "correction_for_the_hole's_images_already_included_eV": 2.77}}, {"line": "C 1s", "atom": "C4", "which_is": "C in C3CoNO4, bonded to O and Co", "atoms_like_it_with_itself": 3, "bond_lengths_ang": {"O": [1.14], "Co": [1.77]}, "height_over_the_clean_face's_outermost_heavy_atom_ang": 3.1, "doubt": "Its energy was slow to settle, probably as electrons drifted into a level that the hole pulls down. So every functional's value may include some or all of that transfer, and a measured line may be split, or lie higher. ", "binding_energy_eV": {"r²SCAN": 291.53, "HSE06": 292.22, "PBEsol": 291.49}, "shifts": [{"from": "free Co(CO)3(NO)'s C bonded to O and Co", "eV": {"r²SCAN": -2.34, "HSE06": -2.06, "PBEsol": -2.35}, "initial-state_part_in_r²SCAN_eV": -0.32, "final-state_part_in_r²SCAN_eV": -2.02}], "in_r²SCAN": {"bader_charge_without_and_with_the_hole_e": [0.99, 0.38], "species'_gain_of_bader_electrons_with_the_hole": 0.4, "range_of_the_like_atoms'_initial-state_shifts_from_this_one_eV": [-0.01, 0.18], "correction_for_the_hole's_images_already_included_eV": 2.85}}, {"line": "O 1s", "atom": "O5", "which_is": "O in C3CoNO4, bonded to C", "atoms_like_it_with_itself": 3, "bond_lengths_ang": {"C": [1.14]}, "height_over_the_clean_face's_outermost_heavy_atom_ang": 4.1, "doubt": "Its energy was slow to settle, probably as electrons drifted into a level that the hole pulls down. So every functional's value may include some or all of that transfer, and a measured line may be split, or lie higher. ", "binding_energy_eV": {"r²SCAN": 538.02, "HSE06": 538.33, "PBEsol": 537.95}, "shifts": [{"from": "free Co(CO)3(NO)'s O bonded to C", "eV": {"r²SCAN": -2.06, "HSE06": -1.8, "PBEsol": -2.13}, "initial-state_part_in_r²SCAN_eV": -0.32, "final-state_part_in_r²SCAN_eV": -1.74}], "in_r²SCAN": {"bader_charge_without_and_with_the_hole_e": [-1.14, -0.68], "species'_gain_of_bader_electrons_with_the_hole": 0.34, "range_of_the_like_atoms'_initial-state_shifts_from_this_one_eV": [-0.01, 0.13], "correction_for_the_hole's_images_already_included_eV": 2.98}}, {"line": "Si 2p3/2", "atom": "Si6", "which_is": "surface Si bonded to H and 2 Si, and to N of the species", "atoms_like_it_with_itself": 1, "bond_lengths_ang": {"H": [1.49], "Si": [2.34, 2.36], "species N": [1.78]}, "height_over_the_clean_face's_outermost_heavy_atom_ang": 0.1, "binding_energy_eV": {"r²SCAN": 104.63, "HSE06": 104.64, "PBEsol": 104.66}, "shifts": [{"from": "the substrate's own line", "eV": {"r²SCAN": 0.78, "HSE06": 0.73, "PBEsol": 0.67}, "initial-state_part_in_r²SCAN_eV": 0.32, "final-state_part_in_r²SCAN_eV": 0.46}], "in_r²SCAN": {"bader_charge_without_and_with_the_hole_e": [1.36, 0.38], "correction_for_the_hole's_images_already_included_eV": 2.56}}, {"line": "Si 2p3/2", "atom": "Si7", "which_is": "surface Si bonded to H and 2 Si, and to O of the species", "atoms_like_it_with_itself": 1, "bond_lengths_ang": {"H": [1.49], "Si": [2.33, 2.36], "species O": [1.69]}, "height_over_the_clean_face's_outermost_heavy_atom_ang": 0.1, "binding_energy_eV": {"r²SCAN": 104.91, "HSE06": 104.96, "PBEsol": 104.91}, "shifts": [{"from": "the substrate's own line", "eV": {"r²SCAN": 1.06, "HSE06": 1.05, "PBEsol": 0.92}, "initial-state_part_in_r²SCAN_eV": 0.53, "final-state_part_in_r²SCAN_eV": 0.53}], "in_r²SCAN": {"bader_charge_without_and_with_the_hole_e": [1.4, 0.4], "correction_for_the_hole's_images_already_included_eV": 2.52}}], "agreement_of_the_functionals": {"shifts_whose_sign_they_agree_on": 7, "shifts_whose_sign_they_disagree_on": 0, "their_mean_span": "0.29 eV, or 12% of the shifts' mean size"}, "clean_face's_top_atoms'_binding_energies_in_r²SCAN_eV": ["Si bonded to H and 3 Si, 0.0 Å deep: 104.12", "Si bonded to 4 Si, 1.2 Å deep: 103.87"], "structure": {"about": "In Å, with z along the outward normal. The atoms with lines are numbered, and the rest of the species and the slab's nearest atoms follow.", "cell_ang": [[10.872, 0.0, 0.0], [0.0, 10.872, 0.0], [0.0, 0.0, 24.0]], "atoms": ["Co1 0.00 0.00 0.00", "O2 0.70 1.91 -1.97", "N3 0.75 0.54 -1.53", "C4 1.06 -1.37 0.36", "O5 -0.16 2.55 1.37", "Si6 1.90 -0.24 -2.63", "Si7 -0.68 2.58 -2.67", "C -0.15 1.56 0.79", "C -1.33 -0.70 0.90", "O -2.23 -1.17 1.43", "O 1.73 -2.21 0.74", "H 2.77 -1.16 -1.85", "H -1.51 3.26 -1.63", "Si 0.58 3.99 -4.03", "Si 0.50 -1.52 -4.02", "Si -2.07 1.16 -3.93", "Si 3.19 1.26 -3.92", "H -0.94 -2.80 -1.38", "H -3.39 -0.30 -1.34", "Si 2.40 4.81 -2.76"]}, "run_times": ["the ground state of a slab in VASP, in PBEsol and then r²SCAN, with its answer to a field (89 atoms): 400 s on 16 vCPUs (Intel Xeon).", "the ground state of a slab in VASP, in PBEsol and then r²SCAN and then HSE06 (89 atoms): 777 s on 16 vCPUs (AMD EPYC).", "a core hole of a slab in VASP, in PBEsol and then r²SCAN, 7 runs (89 atoms): 234 to 578 s each on 16 vCPUs (AMD EPYC, Intel Xeon).", "a core hole of a slab in VASP, in PBEsol and then r²SCAN and then HSE06, 7 runs (89 atoms): 379 to 530 s each on 16 vCPUs (AMD EPYC, Intel Xeon)."]}